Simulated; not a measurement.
{"material": "amorphous HfAl₂O₅", "defect": "interstitial Ca", "method": "These results are calculated by density functional theory, in the hybrid HSE06 unless a key names another functional. The film is modelled by 6 periodic cells, with no surface, which were chosen from 8 for a low energy and a wide gap. First the learned potential PET-MAD-S 1.6 quenched them from the melt at about 70 K/ps, with springs to keep hot anions from pairing. r²SCAN then aged each by keeping whichever of over 100 local disturbances lowered it, and r²SCAN+rVV10 relaxed it to zero stress. Plain r²SCAN then relaxed its atoms once more. Each site is a random hollow of a cell. The film only relaxes about the defect, and isn't melted or annealed with it, so an impurity that was there during growth may be bonded otherwise. The search can move the defect by a bond or more, and to another place at each charge. Our plane-wave PAW DFT code relaxed each charge at fixed volume and spin, first in r²SCAN (500 eV) from distorted starts and from the neighbouring charges' structures, and then in HSE06 (450 eV) from the best of those, at the k-point (¼, ¼, ¼), with Γ too for the band edges. Spin–orbit coupling and zero-point motion are left out. Charged cells have Kumagai and Oba's correction, and vertical levels that of Gake et al., both in our own code, with the film's dielectric constants from perturbation theory in r²SCAN, at Γ in one to three of its cells.", "known_error": "In our tests, mostly on vacancies, H and main-group guests in oxides and nitrides, a site's thermodynamic level in HSE06 moved by 0.05 eV in VASP at the same structures (root mean square), by 0.2 in a cell four times as large, and by 0.2 with 60% more starts, which moved a mean of six sites by 0.1. Most hardly moved, and a few by 1 eV or more. Those starts moved HSE06's vertical levels by 0.4 eV, and formation energies in both HSE06 and r²SCAN by 0.2, apart from two sites in Si₃N₄. Where we compared them, HSE06's gaps of such cells lay from about 1.5 eV under measured ones (SiO₂ and AlN) to about 1 over (Nb₂O₅), so whether a level near an edge is in a real film's gap isn't settled.", "check_against_measurements": "In HSE06, eleven vertical levels in amorphous oxides were 0.9 eV from measured absorption, photoemission and detrapping energies (root mean square), which misses our bar of 0.6, though an absorption also has the attraction that these leave out. The error in a change was 1.2 eV, against 2.1 for predicting none. HSE06's thermodynamic levels in two silicate glasses failed against redox potentials in melts: under 80% of pairs were in order, and changes were worse than predicting none. A melt compensates each charge and these cells don't, and the errors follow the defect's charge, by about 1 eV for each unit.", "definitions": "A level is the Fermi level at which two relaxed charges are equal in energy, whatever barrier lies between them. A vertical level keeps the atoms of its first charge, and has no attraction between electron and hole. Each method's edges are its own highest filled and lowest empty levels of the same cell with nothing added. They can be tail states, and they and the film's own traps can lie on the miscoordinated atoms that a fast quench leaves. U is the level at which a charge gains an electron less that at which it loses one. It is given only at sites where every carrier is on or beside the defect, and the spin on the Ca changes in both steps with no bond between anions made or broken, so its mean needn't be the difference of the mean levels. A carrier counts as spread if under about half of it lies in a sphere of 15 atoms' volume. So small a cell can't hold a shallow, hydrogen-like state. A state with no unpaired electron is spin-restricted. Each method has its own state of each charge, which is the lowest that it found, except that one with a spread carrier has to be 0.7 eV lower to count, and one with a carrier trapped elsewhere 0.5 eV. Charges that weren't tried can be lower, as the film itself can trap further carriers. A bond is any contact within 0.45 Å of the covalent radii's sum that no third atom bridges at over 80°. Formation energies have the Fermi level at the method's own valence edge, and exchange atoms with fcc Ca. They leave out what the glass itself gained, where undoing the defect shows a gain. If the Ca held all the change, its formal valence would be the charge. An atom's spin or share is that in its Voronoi cell.", "charges_tried": ["+2", "+1", "0"], "site": "4 of 6", "place_angstrom": [5.78, 9.96, 2.3], "the_host_cells_atoms_by_number_of_bonds_in_r2scan": {"Al": {"4": 11, "5": 14, "6": 3}, "Hf": {"5": 1, "6": 5, "7": 7, "8": 1}, "O": {"3": 56, "4": 14}}, "structure_before_relaxing_made_from_the_r2scan_host": {"lattice_angstrom": [[10.934, -0.14, -0.253], [-0.141, 10.723, 0.307], [-0.256, 0.307, 10.741]], "positions_angstrom": {"Al1": [0.9, 2.64, 5.91], "Al2": [6.84, 1.38, 4.79], "Al3": [3.0, 7.56, 7.32], "Al4": [10.13, 5.94, 3.9], "Al5": [8.46, 6.09, 8.1], "Al6": [3.9, 10.09, 0.85], "Al7": [1.89, 6.0, 2.63], "Al8": [7.35, 5.9, 5.12], "Al9": [3.39, 3.3, 1.44], "Al10": [8.33, 7.01, 1.86], "Al11": [2.04, 9.38, 3.43], "Al12": [5.08, 3.22, 9.23], "Al13": [4.95, 5.26, 10.71], "Al14": [5.94, 6.22, 2.27], "Al15": [8.97, 0.22, 1.01], "Al16": [9.82, 8.04, 5.86], "Al17": [10.55, 1.04, 7.69], "Al18": [1.89, 9.73, 9.58], "Al19": [10.2, 8.96, 8.16], "Al20": [4.28, 7.53, 0.59], "Al21": [4.8, 0.83, 2.6], "Al22": [3.01, 4.69, 5.43], "Al23": [5.06, 3.91, 3.64], "Al24": [5.84, 6.25, 7.98], "Al25": [6.7, 0.94, -0.03], "Al26": [0.56, 5.75, 6.93], "Al27": [4.24, 2.04, 6.36], "Al28": [8.37, 3.32, 3.87], "Hf29": [4.0, 7.22, 4.4], "Hf30": [5.2, 9.39, 6.72], "Hf31": [0.33, 3.38, 2.32], "Hf32": [2.12, 2.41, 9.11], "Hf33": [7.44, 0.82, 7.65], "Hf34": [1.56, 6.05, 10.22], "Hf35": [10.25, 0.5, 3.95], "Hf36": [8.27, 3.82, 0.59], "Hf37": [10.69, 8.16, 0.79], "Hf38": [6.69, 8.68, 10.14], "Hf39": [0.94, 0.61, 0.81], "Hf40": [10.09, 3.58, 8.93], "Hf41": [7.44, 9.19, 4.22], "Hf42": [1.86, 10.45, 6.56], "O43": [3.47, 10.21, 2.67], "O44": [1.66, 6.58, 8.1], "O45": [9.22, 10.41, 8.23], "O46": [0.13, 1.85, 9.86], "O47": [1.21, 11.11, 8.51], "O48": [4.93, 4.64, 1.82], "O49": [6.63, 3.05, 3.89], "O50": [6.11, 0.31, 3.58], "O51": [8.25, 7.4, 5.01], "O52": [1.39, 4.44, 6.02], "O53": [7.1, 5.65, 6.84], "O54": [1.16, 10.37, 4.58], "O55": [1.91, 2.19, 1.54], "O56": [6.97, 10.4, 6.09], "O57": [7.01, 7.81, 2.64], "O58": [2.44, 1.8, 5.98], "O59": [3.19, 5.27, 3.77], "O60": [5.22, 0.73, 0.87], "O61": [6.11, 3.84, 10.69], "O62": [9.22, 3.45, 2.39], "O63": [10.06, 10.07, 0.39], "O64": [6.19, 1.78, 9.06], "O65": [8.75, 7.68, 0.3], "O66": [9.27, 7.61, 7.56], "O67": [0.29, 8.8, 9.83], "O68": [1.02, 6.71, 1.07], "O69": [3.43, 6.35, 10.47], "O70": [-0.01, 1.0, 6.14], "O71": [8.74, 4.92, 4.53], "O72": [2.76, 9.15, 8.17], "O73": [6.19, 1.91, 6.39], "O74": [0.29, 9.06, 6.97], "O75": [4.41, 7.23, 2.35], "O76": [7.53, 10.19, 0.2], "O77": [0.53, 2.8, 7.7], "O78": [6.3, 9.81, 8.47], "O79": [2.5, 0.6, 10.35], "O80": [4.18, 0.24, 6.24], "O81": [8.42, 4.79, 9.39], "O82": [3.49, 6.19, 6.14], "O83": [5.21, 9.02, 0.2], "O84": [3.61, 3.36, 10.44], "O85": [7.11, 7.07, 8.9], "O86": [5.04, 4.98, 8.83], "O87": [10.49, 1.15, 1.88], "O88": [10.36, 3.62, 0.23], "O89": [-0.1, 6.77, 5.61], "O90": [3.15, 8.67, 5.77], "O91": [0.32, 2.59, 4.22], "O92": [8.98, 2.14, 7.96], "O93": [8.61, 1.71, 4.59], "O94": [10.08, 5.15, 7.61], "O95": [7.62, 5.42, 1.79], "O96": [0.99, 9.52, 2.05], "O97": [8.11, 1.76, 0.65], "O98": [5.64, 8.34, 5.02], "O99": [4.2, 2.47, 2.83], "O100": [4.32, 3.54, 5.32], "O101": [2.15, 4.62, 1.44], "O102": [9.31, 9.54, 5.07], "O103": [4.77, 7.62, 7.74], "O104": [9.88, 7.18, 2.62], "O105": [5.92, 6.62, 0.36], "O106": [5.86, 5.68, 4.08], "O107": [2.15, 7.62, 3.52], "O108": [1.23, 4.25, 9.55], "O109": [3.85, 2.57, 8.04], "O110": [8.52, 10.3, 2.91], "O111": [0.46, 5.19, 3.32], "O112": [2.63, 8.92, 11.02], "Ca113": [5.78, 9.96, 2.3]}}, "gap_in_hse06_ev": 5.54, "gap_in_r2scan_ev": 4.41, "levels": [{"charges": "+2/+1", "above_valence_edge_in_hse06_ev": 4.47, "below_conduction_edge_in_hse06_ev": 1.07, "above_valence_edge_in_r2scan_ev": 3.59, "notes_on_hse06": ["Here a carrier lies mainly on the film's atoms beyond the defect's first neighbours at charge +1, in a trap that the film has anyway or that the defect made."]}, {"charges": "+1/0", "above_valence_edge_in_hse06_ev": 4.92, "below_conduction_edge_in_hse06_ev": 0.61, "above_valence_edge_in_r2scan_ev": 4.09, "notes_on_hse06": ["Here a carrier lies mainly on the film's atoms beyond the defect's first neighbours at charge +1 and 0, in a trap that the film has anyway or that the defect made."]}], "states_in_hse06": [{"charge": "+2", "unpaired_electrons": 0, "lowest_of_the_charges_tried_at_fermi_levels": "below 4.47 eV", "formation_energy_in_r2scan_ev": -6.14, "correction_included_in_hse06_ev": 1.0, "bonds_of_the_added_Ca": "O at 2.19, O at 2.28, O at 2.33, O at 2.38, O at 2.45, O at 2.50, O at 2.52, O at 2.63 Å", "unpaired_electrons_tried_in_either_method": [0], "starts": {"HSE06": 1, "r²SCAN": 7}, "largest_force_ev_per_angstrom": 0.047, "relaxed_positions_of_atoms_that_moved_over_0.15_angstrom": {"Al6": [3.76, 10.13, 0.75], "Al9": [3.25, 3.3, 1.35], "Al15": [8.87, 0.2, 1.15], "Al16": [10.03, 7.96, 5.94], "Al21": [4.55, 0.99, 2.59], "Hf39": [0.78, 0.62, 0.75], "Hf41": [7.67, 9.03, 4.54], "O50": [5.8, 0.42, 3.61], "O51": [8.43, 7.26, 5.11], "O57": [7.13, 7.7, 2.77], "O63": [9.91, 10.06, 0.47], "O75": [4.57, 7.42, 2.37], "O76": [7.34, 10.15, 0.46], "O99": [4.05, 2.61, 2.78], "O102": [9.53, 9.44, 5.1], "O110": [8.25, 10.25, 3.04], "Ca113": [5.96, 9.49, 2.3]}}, {"charge": "+1", "unpaired_electrons": 1, "carriers": "some trapped elsewhere in the film", "lowest_of_the_charges_tried_at_fermi_levels": "above 4.47 eV and below 4.92 eV", "formation_energy_in_r2scan_ev": -2.54, "correction_included_in_hse06_ev": 0.47, "bonds_of_the_added_Ca": "O at 2.19, O at 2.26, O at 2.34, O at 2.39, O at 2.45, O at 2.50, O at 2.50, O at 2.63 Å", "atoms_with_most_spin": [{"atom": "Hf34", "spin": 0.35, "from_the_added_atom_angstrom": 6.3, "bonds": "O at 1.97, O at 1.97, O at 2.06, O at 2.23, O at 2.28 Å"}, {"atom": "Hf37", "spin": 0.17, "from_the_added_atom_angstrom": 5.2, "bonds": "O at 2.03, O at 2.05, O at 2.07, O at 2.09, O at 2.13, O at 2.28 Å"}], "other_minima": [{"uncorrected_energy_over_this_in_hse06_ev": 0.6, "unpaired_electrons": 1, "carriers": "on or beside the defect"}], "unpaired_electrons_tried_in_either_method": [1], "starts": {"HSE06": 3, "r²SCAN": 12}, "largest_force_ev_per_angstrom": 0.026, "relaxed_positions_of_atoms_that_moved_over_0.15_angstrom": {"Al6": [3.77, 10.15, 0.75], "Al9": [3.19, 3.24, 1.33], "Al15": [8.86, 0.18, 1.15], "Al16": [10.05, 7.96, 5.93], "Al21": [4.54, 1.0, 2.59], "Hf37": [10.71, 8.04, 0.68], "Hf39": [0.76, 0.54, 0.71], "Hf41": [7.68, 9.03, 4.54], "O46": [0.04, 1.77, 9.73], "O47": [1.31, 11.19, 8.41], "O50": [5.78, 0.43, 3.62], "O51": [8.44, 7.26, 5.1], "O55": [1.78, 2.1, 1.48], "O57": [7.14, 7.72, 2.77], "O63": [9.88, 10.0, 0.52], "O67": [0.27, 9.14, 9.85], "O68": [1.23, 6.8, 1.21], "O75": [4.57, 7.43, 2.38], "O76": [7.33, 10.17, 0.46], "O89": [0.03, 6.7, 5.62], "O99": [4.03, 2.62, 2.76], "O102": [9.55, 9.44, 5.08], "O110": [8.22, 10.27, 3.05], "Ca113": [5.96, 9.5, 2.3]}}, {"charge": "0", "unpaired_electrons": 0, "carriers": "some trapped elsewhere in the film", "lowest_of_the_charges_tried_at_fermi_levels": "above 4.92 eV", "formation_energy_in_r2scan_ev": 1.55, "bonds_of_the_added_Ca": "O at 2.19, O at 2.25, O at 2.35, O at 2.39, O at 2.45, O at 2.49, O at 2.49, O at 2.60 Å", "trapped_pairs": [{"what": "a pair of electrons", "mainly_on": [{"atom": "Hf34", "share": 0.25, "from_the_added_atom_angstrom": 6.4, "bonds": "O at 1.99, O at 1.99, O at 2.06, O at 2.22, O at 2.39 Å"}, {"atom": "Hf37", "share": 0.23, "from_the_added_atom_angstrom": 5.3, "bonds": "O at 2.02, O at 2.10, O at 2.10, O at 2.12, O at 2.18, O at 2.35 Å"}]}], "other_minima": [{"uncorrected_energy_over_this_in_hse06_ev": 0.41, "unpaired_electrons": 2}], "unpaired_electrons_tried_in_either_method": [0, 2], "starts": {"HSE06": 2, "r²SCAN": 20}, "largest_force_ev_per_angstrom": 0.035, "relaxed_positions_of_atoms_that_moved_over_0.15_angstrom": {"Al6": [3.76, 10.15, 0.76], "Al9": [3.12, 3.18, 1.3], "Al15": [8.82, 0.19, 1.19], "Al16": [10.09, 8.0, 5.97], "Al18": [1.95, 9.88, 9.48], "Al21": [4.5, 1.0, 2.61], "Hf34": [1.39, 6.07, 10.24], "Hf37": [10.72, 7.99, 0.59], "Hf39": [0.7, 0.44, 0.62], "Hf41": [7.69, 9.0, 4.56], "O46": [0.03, 1.78, 9.68], "O47": [1.41, 11.28, 8.36], "O50": [5.73, 0.45, 3.66], "O51": [8.46, 7.23, 5.06], "O55": [1.74, 2.04, 1.41], "O57": [7.13, 7.73, 2.77], "O58": [2.5, 1.79, 5.81], "O63": [9.8, 9.96, 0.57], "O67": [0.27, 9.6, 9.97], "O68": [1.23, 6.78, 1.25], "O74": [0.41, 9.06, 7.15], "O75": [4.57, 7.43, 2.39], "O76": [7.29, 10.18, 0.49], "O87": [10.39, 1.03, 1.93], "O88": [10.29, 3.49, 0.19], "O89": [0.05, 6.72, 5.63], "O96": [1.01, 9.46, 1.91], "O99": [3.99, 2.63, 2.74], "O101": [2.0, 4.52, 1.51], "O102": [9.57, 9.43, 5.06], "O110": [8.18, 10.29, 3.09], "Ca113": [5.94, 9.51, 2.34]}}]}